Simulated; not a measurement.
{"formula": "Y3MnAlS7", "space_group": "P6_3", "property": "surface energy and band edges", "of": {"face": "(1 2 -3 0)", "termination": "2 S, with S at 0.37 Å beneath it as cut"}, "method": {"name": "r²SCAN on a slab, with HSE06 for the band edges that are marked so", "program": "dft", "known_error": "Magnets with a gap are untested, and on ten faces of other crystals ionisation energies were on average 0.8 eV too low in r²SCAN and 0.4 eV off in HSE06, and up to 1.7 and 1.1 too low."}, "notes": ["The slab was started in the crystal's magnetic order, and no other was tried at the face.", "The band edges are the crystal's own, and leave out the face's states in the gap.", "The moments are sizes, for each element's outermost atoms, however deep those lie. Each is within a sphere whose radius is about 0.4 of its atom's shortest bond, so a change in that bond at the face changes the value by that alone.", "The cut isn't flat, but goes round some atoms.", "The cut breaks 12.7 Y–S (2.76 to 2.99 Å), 2.5 Mn–S (2.50 to 2.61 Å), 2.5 Y–Mn (3.39 Å) and 1.3 Al–S (2.24 Å) bonds per nm², for the two new faces together.", "The Y–Mn pairs were taken for bonds by their distances alone. Here those atoms are at most weakly bonded to each other, so those pairs are better read as contacts.", "The slab's atoms weren't shaken in DFT, so any distortion that orders the orbitals at the face may have been missed. In our tests with a U on six faces whose ions have a choice of orbitals, shaking lowered two surface energies, by 12 and 23%.", "The slab is bare and stoichiometric. A learned potential (PET-OMat) chose its cut and starting positions, from which r²SCAN relaxed it, with its middle held. A reconstruction may have been missed.", "The remaining notes are on the crystal's structure and ground state.", "r²SCAN can choose the wrong magnetic order, or give one to a crystal that really has none."], "caution": "Some of these results are doubtful; see the notes after them.", "structure": {"cell": {"a": 9.683, "c": 6.148}, "sites": [["Y", "6c", 0.1514, 0.3799, 0], ["Mn", "2a", 0, 0, 0.3217], ["Al", "2b", "1/3", "2/3", 0.4241], ["S", "2b", "1/3", "2/3", 0.7875], ["S", "6c", 0.0934, 0.5733, 0.2679], ["S", "6c", 0.1043, 0.2425, 0.5876]], "relaxed_in": "r²SCAN", "starting_structure": "a calculated one from the Materials Project", "slab": {"atoms": 144, "thickness_A": 19.0, "surface_cell": {"a": 6.15, "b": 25.62, "gamma": 90.0}}}, "values": {"surface_energy_J_per_m2": 0.73, "ionisation_energy_eV": 6.0, "electron_affinity_eV": 4.18, "ionisation_energy_hse06_eV": 6.65, "electron_affinity_hse06_eV": 3.82, "gap_at_face_eV": 0.98, "filled_surface_states_above_valence_top_eV": 0.72, "empty_surface_states_below_conduction_bottom_eV": 0.12, "tensile_surface_stress_averaged_over_directions_N_per_m": -0.1, "outer_atoms_move_out_from_slab_middle_A": {"S": {"least": -0.42, "greatest": -0.05}}, "moment_within_spheres_of_topmost_atoms_μB": {"Mn": 4.08}, "their_moment_within_spheres_in_the_crystal_μB": {"Mn": 4.18}}, "ground_state": {"method": "r²SCAN", "program": "dft", "energy_above_hull_meV_per_atom": 12, "magnetic_order": "antiferromagnetic"}, "notes_on_the_results": {"notes": ["Relaxing forms new Al–S bonds of 2.36 Å in place of severed ones.", "It moves Al atoms by up to 1.4 Å, so the values are of a face that has rearranged, and may no longer end as it was cut.", "The remaining notes are on the crystal's structure and ground state.", "Without a U, the gap in r²SCAN of a compound with moments on an open d shell can be several times too narrow."]}, "run_times": {"this_property": ["The learned potential PET-OMat, first guess at the structure, which DFT may not use (24 atoms): 9 s on 4 vCPUs (AMD EPYC).", "The learned potential PET-OMat, screening and relaxations of candidate slabs, 5 runs: from 90 s (at most 96 atoms, 1 face) to 6.6 min (at most 96 atoms, 12 faces) on 16 vCPUs, summing to 16 min.", "r²SCAN relaxation in a fixed cell, 4 runs (spin-polarised, cell with vacuum): from 68 s (48 atoms, 6 k-points, 6 steps) to 4.9 min (144 atoms, 3 k-points, 7 steps) on 16 vCPUs (AMD EPYC), summing to 12 min.", "r²SCAN single point, 14 runs (spin-polarised): from 19 s (24 atoms, 36 k-points) to 7.8 min (120 atoms, 6 k-points, cell with vacuum) on 16 vCPUs (AMD EPYC), summing to 28 min.", "r²SCAN single point, 2 runs (120 atoms, 30 k-points, spin-polarised, cell with vacuum): 11 to 32 min each on 32 vCPUs.", "r²SCAN single point with band energies, 3 runs (spin-polarised): from 19 s (24 atoms, 36 k-points, bands at 1 k-point) to 8.9 min (144 atoms, 4 k-points, bands at 11 k-points, cell with vacuum) on 16 vCPUs (AMD EPYC), summing to 14 min.", "HSE06 single point with band energies (24 atoms, 36 k-points, bands at 3 k-points, spin-polarised): 2.5 min on 16 vCPUs (AMD EPYC).", "HSE06 single point (96 atoms, 2 k-points, spin-polarised, cell with vacuum): 64 min on 32 vCPUs (Intel Xeon).", "HSE06 single point (48 atoms, 4 k-points, spin-polarised, cell with vacuum): 54 min on 16 vCPUs (AMD EPYC).", "Together these used 91 vCPU-hours.", "These runs were for 5 cuts of its faces together."]}}